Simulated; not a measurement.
{"formula": "K2DyTmS4", "space_group": "P2/m", "property": "relaxed structure and formation energy", "method": {"name": "r²SCAN+rVV10", "program": "our DFT code"}, "notes": ["A learned potential took the relaxation's first steps, and DFT finished it. No distortion of lower symmetry was looked for, except any that an order of spins or orbitals brings, so the crystal may be unstable against one.", "The hull is built from a list of measured and predicted phases of these elements, in the same method. Most of those were relaxed by a learned potential and then loosely by DFT, which in a few left the potential's cell as it was.", "A label such as K1 counts that element's sites, in the structure's order.", "The formation energy is relative to bcc K, hcp Dy (taken without spin, though weak 5d moments would lower that metal by about 20 meV per atom in r²SCAN with 4f frozen), hcp Tm (taken without spin, though weak 5d moments would lower that metal by about 25 meV per atom in r²SCAN with 4f frozen) and orthorhombic S₈.", "Our list of phases has no other structure of this formula, so none was compared.", "Dy and Tm are calculated as trivalent, with their 4f electrons held in the core, so those moments and levels are left out. Their PAW files are pslibrary's, regenerated with an added f projector that was set by agreement with VASP.", "Holding 4f in the core leaves false steps in formation energy from one lanthanide to the next. The energy above the hull mostly cancels these steps. A frozen 4f shell overstates the lanthanides' contraction. In our r²SCAN tests against measured cells, insulators' volumes were typically 2% too large with Pr or Nd and 1 to 2% too small with Dy to Tm, against 0.5% too large with Y, La or Lu. Tm's empty 4f level may really lie below the conduction band, and narrow the gap.", "The gap in r²SCAN+rVV10 is usually too narrow, unless a real 4f level lies inside it."], "structure": {"cell": {"a": 6.906, "b": 3.987, "c": 7.618, "beta": 107.59}, "sites": [["K", "1a", 0, 0, 0], ["K", "1e", 0.5, 0.5, 0], ["Dy", "1f", 0, 0.5, 0.5], ["Tm", "1g", 0.5, 0, 0.5], ["S", "2m", 0.2376, 0, 0.7035], ["S", "2n", 0.269, 0.5, 0.2979]], "relaxed_in": "r²SCAN+rVV10", "before_relaxation": {"source": "a calculated one from the Alexandria database", "space_group": "P2/m", "cell": {"a": 6.973, "b": 4.025, "c": 7.719, "beta": 107.51}, "sites": [["K", "1a", 0, 0, 0], ["K", "1e", 0.5, 0.5, 0], ["Dy", "1f", 0, 0.5, 0.5], ["Tm", "1g", 0.5, 0, 0.5], ["S", "2m", 0.2365, 0, 0.7011], ["S", "2n", 0.2696, 0.5, 0.3001]]}}, "values": {"formation_energy_eV_per_atom": -2.207, "energy_above_hull_meV_per_atom": 1, "band_gap_eV": 2.64, "gap_is_direct": true, "least_direct_gap_eV": 2.64, "density_g_per_cm3": 4.47, "volume_Å3_per_atom": 24.99, "magnetic_order_without_4f_moments": "none", "dimensions_of_bonding": 3, "is_polar": false, "nearest_neighbours_Å": {"Tm–S": 2.72, "Dy–S": 2.74, "K–S": 3.14}, "neighbours": {"K1": "6 S at 3.17 Å [KS₆ octahedron, angles 78 to 102°]", "K2": "6 S at 3.14 Å [KS₆ octahedron, angles 78 to 102°]", "Dy": "6 S (4 at 2.74 and 2 at 2.75 Å) [DyS₆ octahedron, angles 86 to 94°]", "Tm": "6 S at 2.72 Å [TmS₆ octahedron, angles 86 to 94°]", "S1": "1 Tm at 2.72 Å, 2 Dy at 2.74 Å and 3 K (2 at 3.14 and 1 at 3.17 Å)", "S2": "2 Tm at 2.72 Å, 1 Dy at 2.75 Å and 3 K (1 at 3.14 and 2 at 3.17 Å)"}, "shortest_distances_of_other_pairs_Å": {"K–K": 3.99, "Dy–Dy": 3.99, "Tm–Tm": 3.99, "Dy–Tm": 3.99}, "lowest_mixture_of_other_formulas": [{"formula": "KDyS2", "space_group": "R-3m", "share_of_atoms": 0.5, "formation_energy_eV_per_atom": -2.206, "structure_is_from": "the Materials Project"}, {"formula": "KTmS2", "space_group": "R-3m", "share_of_atoms": 0.5, "formation_energy_eV_per_atom": -2.209}], "energy_above_that_mixture_meV_per_atom": 1}, "notes_on_the_results": {"notes": ["Through its 6 S, Dy shares edges with 2 Dy and 4 Tm. Through its 6 S, Tm shares edges with 4 Dy and 2 Tm. That count leaves out K.", "No moments survive from a start with parallel spins.", "The band gap is direct, at Γ. The conduction bands are as low at the zone-boundary point k = (0.5, 0.5, −0.5), to within 0.01 eV. Here k is in the reciprocal axes of the conventional cell."], "on_the_method": {"known_error": "On compounds with a large volume per atom in our tests, it missed measured formation enthalpies by 0.06 eV per atom and volumes by 1.7% on average. Its competing phases and elements may have used any of our builds. Put on one zero, their energies agreed within 0.13 meV per atom in nine of ten, but about one magnetic run in fifty ended in another state."}}, "run_times": {"relaxation_and_ground_state": ["The learned potential PET-OMat, first guess at the structure, which DFT may not use (8 atoms): 7 s on 4 vCPUs (AMD EPYC).", "Our DFT code, r²SCAN+rVV10 single point, 2 runs (8 atoms): 10 s (200 k-points) and 12 s (50 k-points, spin-polarised) on 4 vCPUs (Intel Xeon).", "Our DFT code, r²SCAN+rVV10 relaxation (8 atoms, 50 k-points, 5 steps): 12 s on 4 vCPUs (Intel Xeon).", "Our DFT code, r²SCAN+rVV10 single point with band energies (8 atoms, 50 k-points, bands at 116 k-points): 6 s on 16 vCPUs (Intel Xeon).", "Our DFT code, r²SCAN+rVV10 single point with band energies (8 atoms, 50 k-points, bands at 10 k-points): 6 s on 4 vCPUs (Intel Xeon).", "Together these used 4.7 vCPU-minutes."]}}